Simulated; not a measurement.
{"material": "amorphous Hf₅₉Al₄₁ oxynitride with 42% N", "nominal_atomic_percent": {"Al": 16.51, "Hf": 23.76, "N": 25.09, "O": 34.65}, "how_its_cells_were_made": "The learned potential PET-MAD-S 1.6 cooled 6 melts of about 98 atoms (starting temperature 4100 to 4500 K) at 91 to 99 K/ps, with its pressure corrected to DFT's, to 45% of their starting temperature, and then to 300 K in a few ps. VASP, in r²SCAN+rVV10 without spin, then relaxed each glass's atoms and volume at 0 K. Springs kept the hot anions from pairing. So fast a quench leaves more disorder than a real glass has, and the composition may really crystallise or unmix.", "cell": "Number 2 of 6. One cell's values scatter about the glass's.", "atoms_in_the_cell": {"Al": 17, "Hf": 23, "N": 25, "O": 34}, "structure": {"method": "A learned potential's quench, last relaxed in r²SCAN+rVV10 by our DFT code.", "cubic_cell_side_angstrom": 10.579, "positions_angstrom": {"Al": [[3.81, 2.03, 9.31], [9.32, 0.82, 1.74], [7.11, 7.9, 9.11], [0.17, 7.0, 4.65], [7.07, 7.21, 1.4], [4.68, 10.1, 7.25], [7.84, 5.15, 8.85], [9.62, 4.34, 6.54], [9.12, 1.61, 5.73], [4.37, 2.21, 5.38], [6.13, 8.13, 4.67], [10.26, 3.98, 3.96], [2.0, 5.75, 2.95], [0.4, 7.94, 9.0], [5.26, 10.1, 9.7], [10.0, 3.03, 9.47], [4.03, 7.08, 0.78]], "Hf": [[5.12, 4.61, 10.52], [0.06, 8.17, 1.23], [1.31, 2.45, 7.27], [1.17, 1.18, 4.39], [2.3, 9.98, 10.28], [4.29, 1.74, 1.98], [8.5, 8.1, 6.62], [9.69, 4.87, 1.09], [9.34, 0.16, 9.05], [8.49, 9.63, 3.89], [7.0, 2.08, 10.55], [1.6, 5.08, 9.27], [1.61, 2.87, 1.53], [3.86, 7.43, 8.59], [8.2, 6.06, 3.75], [1.62, 9.21, 6.57], [2.99, 8.89, 3.15], [6.29, 9.94, 1.85], [3.33, 6.51, 5.76], [7.15, 2.82, 3.39], [6.65, 2.11, 7.36], [4.67, 4.65, 3.1], [6.26, 5.05, 6.19]], "N": [[9.37, 8.08, 4.71], [0.65, 3.75, 0.02], [10.47, 2.84, 5.45], [6.9, 8.22, 3.01], [6.48, 4.91, 4.11], [5.51, 0.7, 0.56], [1.84, 9.23, 1.55], [0.15, 4.12, 7.96], [0.86, 4.4, 2.64], [5.52, 3.05, 9.24], [9.82, 5.47, 5.07], [4.12, 8.68, 10.48], [8.77, 6.64, 1.71], [0.43, 6.58, 10.25], [7.57, 0.82, 2.57], [3.86, 0.29, 8.7], [0.09, 9.44, 10.04], [3.65, 3.75, 1.42], [7.79, 4.18, 7.22], [3.57, 5.9, 9.99], [5.01, 2.61, 3.7], [3.15, 5.14, 4.34], [8.49, 4.01, 10.13], [8.75, 4.07, 2.88], [8.95, 1.34, 0.03]], "O": [[2.55, 1.53, 2.96], [2.8, 1.42, 0.25], [8.21, 9.18, 8.34], [0.1, 1.66, 2.51], [2.08, 8.6, 8.64], [5.55, 6.17, 1.46], [5.24, 0.87, 6.29], [9.74, 0.36, 4.7], [8.28, 6.76, 8.17], [5.19, 3.39, 6.41], [3.62, 8.81, 6.69], [2.7, 3.18, 8.53], [10.5, 8.24, 7.29], [2.63, 2.12, 5.62], [6.96, 8.59, 0.23], [0.97, 0.47, 6.6], [4.53, 10.16, 2.83], [6.45, 6.12, 9.6], [3.19, 6.89, 2.28], [9.49, 9.64, 2.09], [4.91, 6.31, 7.06], [6.24, 3.32, 1.44], [5.64, 8.79, 8.33], [8.65, 1.35, 7.39], [2.36, 6.24, 7.61], [4.44, 7.78, 4.5], [7.12, 6.89, 5.58], [1.96, 9.9, 4.54], [0.79, 7.08, 2.99], [6.74, 0.72, 8.9], [7.53, 2.18, 5.26], [0.3, 1.55, 8.8], [1.67, 7.54, 5.33], [7.13, 9.39, 5.52]]}}, "density": {"method": "The volume that VASP's r²SCAN+rVV10 gave after the learned potential's quench.", "known_error": "It was 4% from the measured density (root mean square) in 45 oxide glasses and dense films.", "g_per_cm3": 7.65}, "thermal_conductivity": {"method": "Calculated by the harmonic theory of Allen and Feldman, in r²SCAN+rVV10 without spin, by our plane-wave PAW DFT code. That relaxed the cell's atoms again at its volume, to 0.003 eV/Å, and found its force constants by perturbation theory, at 500 eV and Γ. They were interpolated to 4×4×4 wavevectors, with the long-ranged forces of the Born charges. A mode's diffusivity sums its couplings to the others by the heat flux, and we gave that sum's delta function a Gaussian's standard deviation of 1.3 meV, which is four spacings of the lower half of the modes. The modes have Bose–Einstein statistics, and the structure is frozen at every temperature. Anharmonicity, the long free paths of sound waves, any electrons' heat and a film's interfaces are left out.", "known_error": "It usually reads low, and it failed its check on films. For about 55 bulk oxide glasses at room temperature, it gave a median 0.8 of the measured value, and 0.65 to 1.1 for eight in ten. About a quarter of those were measured as diffusivities, which we multiplied by our own heat capacities. For 19 oxide and nitride films the median was 0.8 too, but that range was 0.5 to 1.6, and it predicted the changes between one laboratory's films no better than assuming none. In–Zn and In–Ga–Zn oxides read 0.45 to 0.75, and no oxide of Hf or Zr could be checked. Other temperatures are nearly unchecked, and the cold values can be much lower still, as Si₃N₄'s was at 100 K.", "at_300_k_w_per_m_k": 0.814, "along_x_y_and_z_at_300_k_w_per_m_k": [0.816, 0.783, 0.844], "by_temperature_w_per_m_k": {"100 K": 0.358, "150 K": 0.516, "200 K": 0.644, "250 K": 0.742, "300 K": 0.814, "400 K": 0.908, "500 K": 0.962, "600 K": 0.995}}, "dielectric_response": {"method": "Perturbation theory in r²SCAN+rVV10 by our DFT code, on a shifted 2×2×2 mesh, with the ions' part from the harmonic modes at Γ. One soft mode can dominate that part in a cell.", "known_error": "These weren't themselves checked against measurements. In 356 oxide cells both constants were a median 2% above those of a method in VASP, whose static constant erred by about 25% against measured oxides. That one was 1.6 to 1.8 times too high for five of nine films with much La or Zr, and only 0.4 to 0.6 of the four highest measured constants, those of Nb₂O₅, SrTa₂O₆, LaLuO₃ and a bismuth borate.", "electronic_dielectric_constant": 4.96, "static_dielectric_constant": 19.1, "mean_born_charges_e": {"Al": 2.82, "Hf": 4.77, "N": -2.95, "O": -2.46}}, "run_times": ["r²SCAN+rVV10 relaxation, perturbation theory with a field and Allen–Feldman sums in our DFT code (99 atoms): 539 s on 16 vCPUs (AMD EPYC)."]}